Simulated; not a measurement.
{"formula": "CuMgIn4S8", "space_group": "R3m", "property": "band gap", "method": {"name": "HSE06, without phonons or spin–orbit coupling", "program": "The DFT code, with its own PAW data", "known_error": "In our tests on 44 magnetic insulators of 3d metals, HSE06 missed the measured gap, mostly an edge of absorption, by 0.7 eV on average, and was usually too wide."}, "notes": ["HSE06 with spin–orbit coupling isn't set up here for magnets.", "Spin–orbit coupling, which is left out, may change this gap.", "The remaining notes are on the crystal's structure and ground state.", "r²SCAN can give a metal moments that are too large, or that the real one lacks, and can choose the wrong order."], "structure": {"cell": {"a": 7.565, "c": 18.306}, "sites": [["Cu", "3a", 0, 0, 0], ["Mg", "3a", 0, 0, 0.3751], ["In", "3a", 0, 0, 0.7606], ["In", "9b", 0.1616, 0.8384, 0.2148], ["S", "3a", 0, 0, 0.1294], ["S", "3a", 0, 0, 0.6238], ["S", "9b", 0.1526, 0.8474, 0.4644], ["S", "9b", 0.1702, 0.8298, 0.9628]], "relaxed_in": "r²SCAN", "starting_structure": "a calculated one from the Alexandria database"}, "values": {"band_gap_eV": 0.26, "gap_type": null, "least_direct_gap_eV": null, "band_gap_with_spin_orbit_eV": null, "sizes_of_the_largest_moments_within_atomic_spheres_μB": {"Cu": 0.51, "S": 0.12}}, "ground_state": {"method": "r²SCAN", "program": "dft", "energy_above_hull_meV_per_atom": 48, "band_gap_eV": 0.0, "magnetic_order": "ferromagnetic"}, "notes_on_the_results": {"notes": ["By itself the majority spin has a gap of 1.96 eV, and the minority spin one of 0.26.", "The band edges were sought over the whole zone, but the least direct gap wasn't.", "HSE06's state is the lowest that the DFT code found in a search among other orbitals, spin states and valences, in the ground state's cell and magnetic order.", "It lies 1.4 meV per atom below the state that HSE06 reaches without a search, which has no gap.", "So the result hangs on a very small difference in energy.", "Its electrons have less symmetry than the structure, which wasn't relaxed in that state.", "A distortion would probably widen the gap.", "The search can miss a lower state, and doesn't try orders of the charges or orbitals that need a larger cell.", "The gap is from a k-mesh of 64 points, and changes by under 1% on one of 216.", "The remaining notes are on the crystal's structure and ground state.", "The ground state's Fermi level lies about 0.2 eV below a gap of about 1.0 eV, with 1 hole between them for every 14 atoms."]}, "run_times": {"this_property": ["HSE06 single point (14 atoms, 4×4×4 k-mesh, spin-polarised): 3.3 min on 16 vCPUs (Intel Xeon).", "HSE06 search for a lower state of the electrons (14 atoms, 4×4×4 k-mesh, spin-polarised): 28 min on 16 vCPUs (Intel Xeon).", "HSE06 single point with a search for the band edges (14 atoms, 4×4×4 k-mesh, spin-polarised): 97 s on 16 vCPUs (Intel Xeon).", "HSE06 single point with a search for the band edges, on a denser k-mesh (14 atoms, 6×6×6 k-mesh, spin-polarised): 7.5 min on 16 vCPUs (Intel Xeon).", "Together these used 11 vCPU-hours."]}}